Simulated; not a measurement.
{"formula": "CmPo2O5Br", "space_group": "I4/mmm", "property": "magnetocrystalline anisotropy and orbital moments", "method": {"name": "r²SCAN with spin–orbit coupling, in the projected form, self-consistently", "program": "dft", "known_error": "On insulators with first-row d³ or high-spin d⁵ ions in our tests, it missed the measured anisotropy by up to 0.35 meV per magnetic atom. On eight of those in the DFT code, second variation missed by up to 0.13 meV, which was half of that crystal's measured value, and gave the wrong sign for one with a tiny anisotropy. r²SCAN has no unique form for spins that can tilt. On 60 random magnets with small cells, in the DFT code but with older PAW data and coarser k-meshes, the spin–orbit part in its multicollinear form, which we trust less, differed from the projected form's by a median of 21%, and had the other sign for 6."}, "notes": ["In the calculated order, spins are opposed in all of the Cm–Cm pairs at 3.94 Å and in none at 5.57 Å. The real crystal's pattern can be another.", "The anisotropy is for 0 K, and includes the dipolar energy.", "The remaining notes are on the crystal's structure and ground state.", "Nearly all the compounds of Cm and Po from which the hull is built are copies of like elements' compounds, so a missing competing phase is likelier than usual.", "Without spin–orbit coupling, the gap in r²SCAN of a compound of Pb, Bi or Po can be far wider than the real one, as it is in PbTe and Bi₂Te₃.", "With spin–orbit coupling a gap in r²SCAN is usually too narrow, so it needn't be nearer the real one than the gap without.", "r²SCAN can choose the wrong magnetic order, or give one to a crystal that really has none."], "structure": {"cell": {"a": 5.571, "c": 19.018}, "sites": [["Cm", "4d", 0, 0.5, 0.25], ["Po", "4e", 0, 0, 0.1078], ["Po", "4e", 0, 0, 0.3718], ["Br", "4c", 0, 0.5, 0], ["O", "4e", 0, 0, 0.2664], ["O", "16m", 0.2343, 0.2343, 0.1605]], "relaxed_in": "r²SCAN", "starting_structure": "a guess, made by putting other elements into another crystal's structure, with its cell estimated from like compounds, by learned potentials and a fit to DFT's volumes"}, "values": {"anisotropy_constant_MJ_per_m3": -0.63, "anisotropy_energy_meV_per_magnetic_atom": -0.58, "easy_plane_at_right_angles_to": "c", "direction_is_clear_of_the_known_error": true}, "ground_state": {"method": "r²SCAN", "program": "dft", "energy_above_hull_meV_per_atom": 0, "magnetic_order": "antiferromagnetic"}, "notes_on_the_results": {"notes": ["The anisotropy is from self-consistent runs with spin–orbit coupling, which is too strong in a 5f shell for second variation. In r²SCAN, without the coupling, the spin moments within atomic spheres are Cm ±6.66 μB. Without spin–orbit coupling, and on a rough k-mesh, the gap is about 2.5 eV. With the coupling, the narrowest in the self-consistent runs is 2.07 eV.", "The spins lie in the plane at right angles to c. Along c they cost 0.58 meV per magnetic atom more, so K = −0.63 MJ/m³, to within about 0.01 from the k-points.", "The half-filled 5f shell's orbital moment isn't found here, so no magnetisation, anisotropy field or hardness is given. None of our tests had such a shell.", "The dipolar part is summed over the spin density of the run without spin–orbit coupling. It leaves out each atom's field on itself, taking an atom to be all the points that lie nearest to it. With touching spheres as the atoms, it would be +0.08 meV per magnetic atom, in place of +0.09.", "In its projected form, r²SCAN sees the spin density only along the direction that is being tested, so a tilt of the spins away from that direction has no exchange field.", "The finest k-mesh has 147 points, with a smearing of 0.05 eV. The directions are compared by their free energies at that smearing. The PAW data and the cutoff, of 594 eV, are the defaults of the DFT code."]}, "run_times": {"this_property": ["r²SCAN single point (18 atoms, 32 k-points, spin-polarised): 8 s on 16 vCPUs (Intel Xeon).", "NumPy and SciPy, dipolar sum over the spin density: 7 s on 16 vCPUs (Intel Xeon).", "r²SCAN single point with force-theorem magnetic anisotropy, continued from the converged state (18 atoms, 32 k-points, spin-polarised): 26 s on 16 vCPUs (Intel Xeon).", "r²SCAN+SOC single point, 6 runs (18 atoms, non-collinear): from 15 s (32 k-points) to 78 s (147 k-points) on 16 vCPUs (Intel Xeon), summing to 4.1 min.", "Together these used 76 vCPU-minutes."]}}